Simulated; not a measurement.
{"formula": "Sc2(SeO3)(SeO4)(TeO3)", "space_group": "P2_1/c", "property": "band gap", "method": {"name": "HSE06, without phonons or spin–orbit coupling, but for the values that name the coupling", "program": "dft"}, "notes": ["HSE06's band edges were sought on its k-mesh, at points where the ground state's bands lie at or near their edges, and where its own levels pointed to a narrower gap. So a place that symmetry doesn't fix is usually taken from those bands, and is only rough.", "The change that spin–orbit coupling makes to the gap is from HSE06 made self-consistent with it.", "Coordinates of k are in the reciprocal axes of the conventional cell."], "values": {"band_gap_eV": 5.39, "gap_type": "indirect", "valence_top_at": "near k = (0.25, 0, 0.11)", "conduction_bottom_at": "zone-boundary point k = (0, 0.5, 0)", "least_direct_gap_eV": 5.46, "least_direct_gap_at": "near k = (0.33, 0, 0.33)", "band_gap_with_spin_orbit_eV": 5.38, "least_direct_gap_with_spin_orbit_eV": 5.46}, "structure": {"cell": {"a": 6.549, "b": 11.065, "c": 12.488, "beta": 100.95}, "sites": [["Sc", "4e", 0.1944, 0.1541, 0.4091], ["Sc", "4e", 0.2506, 0.6979, 0.5308], ["Te", "4e", 0.3265, 0.5225, 0.1712], ["Se", "4e", 0.1256, 0.652, 0.7811], ["Se", "4e", 0.2974, 0.1086, 0.0429], ["O", "4e", 0.0765, 0.1927, 0.0044], ["O", "4e", 0.0665, 0.5246, 0.8356], ["O", "4e", 0.0922, 0.2213, 0.7687], ["O", "4e", 0.1474, 0.6457, 0.0986], ["O", "4e", 0.2432, 0.5206, 0.4725], ["O", "4e", 0.2691, 0.7372, 0.8737], ["O", "4e", 0.2682, 0.6198, 0.689], ["O", "4e", 0.3071, 0.0793, 0.5527], ["O", "4e", 0.4247, 0.189, 0.9573], ["O", "4e", 0.4367, 0.1101, 0.3401]], "relaxed_in": "r²SCAN", "starting_structure": "a measured one from the Crystallography Open Database"}, "ground_state": {"method": "r²SCAN", "program": "dft", "energy_above_hull_meV_per_atom": 21, "band_gap_eV": 4.28, "band_gap_with_spin_orbit_eV": 4.27, "magnetic_order": "none"}, "notes_on_the_results": {"on_the_method": {"known_error": "In our tests on crystals other than halides to which it gave 4 to 6 eV, HSE06 missed 14 measured band gaps by 0.4 eV on average, nearly always too narrow, and 28 edges of absorption by as much, either way."}}, "run_times": {"this_property": ["HSE06 single point with band energies, 2 runs (60 atoms): 62 s (4 k-points, bands at 4 k-points) and 1.8 min (6 k-points, bands at 9 k-points) on 32 vCPUs (AMD EPYC).", "HSE06+SOC single point with band energies (60 atoms, 4 k-points, bands at 4 k-points): 13 min on 32 vCPUs (AMD EPYC).", "Together these used 8.5 vCPU-hours."]}}